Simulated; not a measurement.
{"property": "adsorption energy", "adsorbate": "SiH3(NEt2)", "adsorbate_name": "(diethylamino)silane", "adsorbate_formula": "C4H13NSi", "surface": "Ru(0001), with a quarter layer of O in hcp hollows (2×2)", "series": ["Adsorption of the monoaminosilanes on Ru(0001), with a quarter layer of O in hcp hollows (2×2), changing the amino group", "Adsorption of SiH3(NEt2) on the metals, nitrides and oxides that meet in selective deposition, changing the surface", "Adsorption of SiH3(NEt2) on Ru(0001), changing how the surface is ended"], "definition": "The energy of the slab with one adsorbate, less those of the relaxed clean slab and the free adsorbate, so that a negative one means binding. It has no zero-point, thermal or spin–orbit term.", "method": "Plane-wave PAW DFT, with a dipole correction and Gaussian smearing of 0.2 eV, extrapolated to none. r²SCAN+rVV10 relaxed the slabs at a cutoff of 570 eV with a shifted 2×2 mesh, and their energies are single points with a shifted 3×3 mesh. rev-vdW-DF2 and vdW-DF2 each relaxed the lowest structure and its references again, with no search of its own (so a looser form may be lower in it) and with the slab scaled to its own lattice, at 510 eV (570 for vdW-DF2). The free adsorbate is in a box, at Γ with 0.01 eV of smearing, relaxed from a conformer that the learned potential OrbMol chose. The DFT code's cutoffs are the middle of a smooth edge, and its single points have its search for lower electronic states. The slab's runs have no spin.", "slab": "The slab was cut from the bulk crystal, with 4 atomic layers. The lowest 2 are held at the bulk's places. Its cell has 64 Ru and 4 O, and one adsorbate on one side, which is 0.99 per nm².", "search": "The learned potential PET-MAD with D3 and another learned potential proposed poses from 240 starts and 48 further moves. DFT took a few steps in 17 trials, and went on to relax 8. The search was for the whole molecule, and didn't look for its reactions, whose products may lie much lower. Starts were put in contact, so a barrier may lie between the gas and a structure here.", "known_errors": "This sort of face wasn't checked against measurements. On others r²SCAN+rVV10 mostly bound small adsorbates too strongly, with mean errors of 23% for atoms, radicals and CO on bare metals, 31% for other molecules there and 41% on bare conducting compounds. Against the RPA on its own structures, on Cu, Ru, Mo and TiN, r²SCAN+rVV10 bound molecules more strongly by 0.42 eV on average (44%, in 38 cases), and atoms and radicals by 0.45 eV (12%, in 17). rev-vdW-DF2 did so by 21% and 13%. In 70 random cases, two searches that were at least as thorough as this one differed by over 0.05 eV in five (by up to 1.2 eV, or about 50%), and in a sixth only one of them found a minimum with the molecule whole. So a lower structure is missed in a few per cent or more. In 25 cases, 1.3 to 2 times the area moved the energy by 0.02 eV on average (1%), and 0.19 at most. On ten metallic faces two more held layers moved CO's and O's energies by 0.06 eV on average (2%), and by 0.13 at most.", "adsorption_energy_eV": {"r²SCAN+rVV10": -1.51, "rev-vdW-DF2": -1.32, "vdW-DF2": -1.02}, "agreement": "The 3 functionals agree on the sign. They span 0.49 eV, or 32% of r²SCAN+rVV10's value.", "lower_product_from_another_start": {"about": "So in r²SCAN+rVV10 the whole adsorbate is at best metastable. The barrier to this wasn't calculated and may be high, and other products may lie lower.", "binding": "It is split into C4H11NSi (bonded to the surface's O and Ru) and 2 × H (bonded to the surface's Ru). Within the adsorbate 2 Si–H bonds opened. Within the slab 2 Ru–O bonds opened.", "energy_from_the_same_zero_eV": {"r²SCAN+rVV10": -3.45, "rev-vdW-DF2": -3.07, "vdW-DF2": null}, "why_null": {"vdW-DF2": "It didn't keep this form in that functional. It is split into C4H12NSi (bonded to the surface's O and Ru) and H (bonded to the surface's Ru). Within the adsorbate 1 Si–H bond opened. Within the slab 2 Ru–O bonds opened."}}, "log10_of_the_desorption_rate_per_s": {"about": "Only an estimate, which takes the binding energy for the barrier. Its prefactor of 1e16 per second is assumed, and could be off by two or three powers of ten. Each 0.1 eV of error in the energy is about another, and r²SCAN+rVV10 mostly binds too strongly, so the true rate is probably higher, and may lie outside the range. A reaction may come first.", "150 °C": {"r²SCAN+rVV10": -2, "range_over_the_functionals": [-2, 4]}, "300 °C": {"r²SCAN+rVV10": 3, "range_over_the_functionals": [3, 7]}}, "in_r²SCAN+rVV10": {"geometry": {"about": "A bond here is a distance within 0.4 Å of the sum of two covalent radii, or 0.3 Å with H.", "binding": "1 of its H is bonded to 1 Ru of the surface; its Si is bonded to 1 Ru of the surface.", "bonds_to_the_surface": {"adsorbate H (which had bonds to 1 Si) to surface Ru": {"ang": [1.71], "bond_index_ICOBI": [0.26]}, "adsorbate Si (which had bonds to 3 H and 1 N) to surface Ru": {"ang": [2.9], "bond_index_ICOBI": [0.15]}}, "height_of_its_lowest_Si_over_the_outermost_O_ang": 1.7, "its_most_changed_bonds_free_and_adsorbed_ang": {"Si–H": [[1.496, 1.619], [1.484, 1.477], [1.484, 1.478]], "Si–N": [[1.716, 1.703]]}, "largest_move_in_the_slab_but_for_H_ang": {"Ru": 0.06}, "shortest_distance_to_its_periodic_images_ang": 5.51}, "parts_of_the_energy_eV": {"straining_the_slab": 0.04, "straining_the_adsorbate": 0.36, "between_its_periodic_images_without_the_slab": -0.01, "joining_the_two_in_those_shapes": -1.9}, "rVV10's_term_within_the_whole_eV": -0.58, "bader_charges_e": {"net_on_the_adsorbate's_atoms": 0.16, "at_its_closest_bonds_before_and_after": {"adsorbate H (which had bonds to 1 Si)": [-0.72, -0.59], "adsorbate Si (which had bonds to 3 H and 1 N)": [2.9, 2.83], "surface Ru": [-0.01, -0.01]}}, "dipole_of_the_free_adsorbate_debye": 1.23, "work_function_clean_and_covered_eV": [5.29, 4.34], "d_band_centre_of_the_clean_site_from_the_fermi_level_eV": {"Ru": -1.64}, "structure": {"about": "In Å, from the slab's nearest atom, with z along the outward normal.", "cell_ang": [[10.788, 0.0, 0.0], [-5.394, 9.343, 0.0], [0.0, 0.0, 28.0]], "adsorbate": ["Si 0.21 0.32 2.87", "H -0.08 -0.62 1.59", "H 1.38 1.22 2.76", "H -1.08 0.97 3.20", "C 2.14 -2.82 4.00", "C 1.92 -1.34 4.28", "N 0.55 -0.86 4.04", "C -0.51 -1.54 4.80", "C -1.21 -2.66 4.05", "H 3.21 -3.06 4.11", "H 1.84 -3.09 2.99", "H 1.59 -3.45 4.70", "H 2.18 -1.13 5.32", "H 2.59 -0.76 3.65", "H -1.25 -0.79 5.09", "H -0.06 -1.92 5.72", "H -0.51 -3.43 3.70", "H -1.95 -3.14 4.69", "H -1.74 -2.27 3.17"], "nearest_atoms_of_the_slab": ["Ru 0.00 0.00 0.00", "O -2.70 -1.55 1.17", "O 2.71 -1.54 1.17", "Ru -1.27 -2.39 0.04", "Ru 1.28 -2.38 0.03", "O 0.00 3.13 1.18", "Ru 1.43 2.31 0.04", "Ru -2.70 0.10 0.03", "Ru 2.71 0.10 0.03", "Ru -1.43 2.31 0.04", "Ru 2.70 -4.66 -0.05", "Ru 0.01 -1.58 -2.06", "Ru 0.00 -4.58 0.04", "Ru 4.13 -2.37 0.04", "O 0.01 -6.22 1.18"]}}, "as_the_other_functionals_relaxed_it": {"rev-vdW-DF2": {"lattice_longer_by_percent": 0.5, "binding": "1 of its H is bonded to 1 Ru of the surface.", "bond_from_its_H_to_Ru_ang": 1.74}, "vdW-DF2": {"lattice_longer_by_percent": 3.6, "binding": "1 of its H is bonded to 1 Ru of the surface.", "bond_from_its_H_to_Ru_ang": 1.87}}, "orbital_levels_from_the_vacuum_eV": {"about": "An empty level within 1.2 eV of the vacuum is left out.", "r²SCAN+rVV10": {"free_adsorbate": {"highest_filled": -5.28}}}, "runs_below": "They are those on the slab with its adsorbate, and any that ran out of memory. The references' had like inputs, and are left out with their warnings. The first steps were stopped after six on purpose, which the DFT code can call a failure.", "run_times": ["relaxations with a learned potential, and not DFT (87 atoms): 34 s on one shared H100.", "search for poses with the learned potential PET-MAD-S 1.6.0 and D3 (87 atoms): 1,094 s on 16 vCPUs (Intel Xeon).", "r²SCAN+rVV10 first steps from several poses in the DFT code, 5 runs (87 atoms): 555 to 1,678 s each on 8 vCPUs (AMD EPYC, Intel Xeon).", "r²SCAN+rVV10 relaxation, 8 runs (87 atoms): 398 to 2,006 s each on 8 vCPUs (AMD EPYC, Intel Xeon).", "r²SCAN+rVV10 single point, 2 runs (87 atoms): 363 to 677 s each on 8 vCPUs (AMD EPYC).", "rev-vdW-DF2 relaxation, 2 runs (87 atoms): 482 to 767 s each on 8 vCPUs (AMD EPYC, Intel Xeon).", "rev-vdW-DF2 single point, 2 runs (87 atoms): 223 to 279 s each on 8 vCPUs (Intel Xeon).", "vdW-DF2 relaxation, 2 runs (87 atoms): 276 to 467 s each on 8 vCPUs (AMD EPYC, Intel Xeon).", "vdW-DF2 single point, 2 runs (87 atoms): 122 to 127 s each on 8 vCPUs (AMD EPYC)."]}